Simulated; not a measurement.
{"formula": "Sr3Ca2Si2N6", "space_group": "C2/c", "property": "electric field gradients and quadrupole couplings", "method": {"name": "r²SCAN", "program": "dft", "known_error": "In our tests on 74 crystals, 83 quadrupole couplings of various elements lay typically 10% from the measured ones, and within 25% four times in five, though small ones can be far off."}, "notes": ["The gradients are for atoms at rest. Vzz is the tensor's principal value of largest size. A coupling is the size of eQVzz/h, for the isotope's tabulated quadrupole moment Q (Stone, IAEA, INDC(NDS)-0833, 2021). A site's number counts its element's sites in the structure's order.", "The remaining notes are on the crystal's structure and ground state.", "The gap in r²SCAN is typically 20 to 30% too narrow, by our tests."], "caution": "Some of these results are doubtful; see the notes after them.", "structure": {"cell": {"a": 9.923, "b": 6.396, "c": 13.016, "beta": 101.28}, "sites": [["Sr", "4e", 0, 0.1101, 0.25], ["Sr", "8f", 0.0607, 0.2371, 0.9959], ["Ca", "8f", 0.1535, 0.4229, 0.7166], ["Si", "8f", 0.2219, 0.3626, 0.4228], ["N", "8f", 0.0602, 0.4558, 0.371], ["N", "8f", 0.1579, 0.0662, 0.6516], ["N", "8f", 0.2196, 0.0802, 0.4404]], "relaxed_in": "r²SCAN", "starting_structure": "a guess, made by putting other elements into another crystal's structure, and relaxing or resizing it with learned potentials"}, "values": {"sites": {"Sr1": {"Vzz_1e21_V_per_m2": -7.79, "asymmetry": 0.94, "isotope": "87Sr", "quadrupole_coupling_size_MHz": 57.4, "highest_NQR_line_MHz": 8.85}, "Sr2": {"Vzz_1e21_V_per_m2": 8.86, "asymmetry": 0.32, "isotope": "87Sr", "quadrupole_coupling_size_MHz": 65.3, "highest_NQR_line_MHz": 10.8}, "Ca": {"Vzz_1e21_V_per_m2": 5.39, "asymmetry": 0.34, "isotope": "43Ca", "quadrupole_coupling_size_MHz": 5.32, "highest_NQR_line_MHz": 1.13}, "Si": {"Vzz_1e21_V_per_m2": 3.08, "asymmetry": 0.69}, "N1": {"Vzz_1e21_V_per_m2": -1.21, "asymmetry": 0.49, "Vzz_axis": "at 77° to its shortest bond (to Si)", "isotope": "14N", "quadrupole_coupling_size_MHz": 0.596, "highest_NQR_line_MHz": 0.52}, "N2": {"Vzz_1e21_V_per_m2": -0.89, "asymmetry": 0.87, "Vzz_axis": "at 67° to its shortest bond (to Si)", "isotope": "14N", "quadrupole_coupling_size_MHz": 0.438, "highest_NQR_line_MHz": 0.424}, "N3": {"Vzz_1e21_V_per_m2": -1.55, "asymmetry": 0.88, "Vzz_axis": "at 87° to its shortest bond (to Si)", "isotope": "14N", "quadrupole_coupling_size_MHz": 0.768, "highest_NQR_line_MHz": 0.745}}}, "ground_state": {"method": "r²SCAN", "program": "dft", "energy_above_hull_meV_per_atom": 0, "magnetic_order": "none"}, "notes_on_the_results": {"notes": ["By Löwdin's projections, N1's p orbital along the axis of Vzz holds 1.51 electrons, and the two across it 1.46 each on average; N2's p orbital along the axis of Vzz holds 1.50 electrons, and the two across it 1.45 each on average; N3's p orbital along the axis of Vzz holds 1.54 electrons, and the two across it 1.45 each on average. These counts move charge from anions to cations, so they compare only between sites with like neighbours, and to about 0.03 electron. In our tests an imbalance of under 0.2 electron followed the gradient poorly.", "Where the asymmetry is near 1, Vzz's sign and axis say little."]}, "run_times": {"this_property": ["r²SCAN single point with electric field gradients (26 atoms, 96 k-points): 8 s on 16 vCPUs (AMD EPYC).", "r²SCAN single point (26 atoms, 96 k-points): 19 s on 16 vCPUs (AMD EPYC).", "Together these used 7.2 vCPU-minutes."]}}